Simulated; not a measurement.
{"formula": "TaCrIr2", "space_group": "I4/mmm", "property": "magnetic ordering temperature, exchange couplings and magnons", "method": {"name": "r²SCAN linear response, with a classical Monte Carlo", "program": "The DFT code and UppASD 6.0.2"}, "notes": ["The spins are turned slightly, with all the electrons free to relax, and the energy is mapped on E = −Σ J e·e over pairs of unit vectors, so a positive J favours parallel spins.", "The model leaves out anisotropy, which can hold a collinear order against a small gain.", "The Curie–Weiss temperature is much rougher than an ordering temperature, and can have the wrong sign where couplings compete.", "A coupling's neighbours are the number of such pairs that an atom of its first site has, on average.", "The values leave out spin–orbit coupling.", "The remaining notes are on the crystal's structure and ground state.", "r²SCAN puts the magnetic metals Cr, Fe and Co too low in energy beside many of their compounds, so one that has been made can seem unstable, most of all where that element is among its competing phases.", "r²SCAN can give a metal moments that are too large, or that the real one lacks, and can choose the wrong order."], "caution": "Some of these results are doubtful; see the notes after them.", "structure": {"cell": {"a": 4.022, "c": 7.385}, "sites": [["Ta", "2a", 0, 0, 0], ["Cr", "2b", 0, 0, 0.5], ["Ir", "4d", 0, 0.5, 0.25]], "relaxed_in": "r²SCAN", "starting_structure": "a calculated one from the Alexandria database"}, "values": {"neel_temperature_K": null, "mean_field_temperature_K": null, "curie_weiss_temperature_K": -945, "model_keeps_the_order": false, "magnon_bandwidth_meV": null, "mean_spins_with_what_they_induce_μB": {"Cr": 3.11}, "chief_couplings": [{"pair": "Cr–Cr", "distance_Å": 4.02, "neighbours": 4, "spins": "half opposed", "J_meV": 1.4}, {"pair": "Cr–Cr", "distance_Å": 4.66, "neighbours": 4, "spins": "parallel", "J_meV": -37.1}, {"pair": "Cr–Cr", "distance_Å": 4.66, "neighbours": 4, "spins": "opposed", "J_meV": -14.3}, {"pair": "Cr–Cr", "distance_Å": 5.69, "neighbours": 4, "spins": "opposed", "J_meV": -22.9}, {"pair": "Cr–Cr", "distance_Å": 7.35, "neighbours": 8, "spins": "half opposed", "J_meV": 3.7}, {"pair": "Cr–Cr", "distance_Å": 7.35, "neighbours": 4, "spins": "parallel", "J_meV": -2.0}, {"pair": "Cr–Cr", "distance_Å": 7.35, "neighbours": 4, "spins": "opposed", "J_meV": 1.6}, {"pair": "Cr–Cr", "distance_Å": 7.38, "neighbours": 2, "spins": "opposed", "J_meV": -4.7}, {"pair": "Cr–Cr", "distance_Å": 8.41, "neighbours": 8, "spins": "half opposed", "J_meV": {"from": 3.3, "to": 4.6}}, {"pair": "Cr–Cr", "distance_Å": 9.32, "neighbours": 4, "spins": "parallel", "J_meV": 2.8}, {"pair": "Cr–Cr", "distance_Å": 9.32, "neighbours": 4, "spins": "parallel", "J_meV": 1.0}]}, "ground_state": {"method": "r²SCAN", "program": "dft", "energy_above_hull_meV_per_atom": 40, "magnetic_order": "antiferromagnetic"}, "notes_on_the_results": {"notes": ["In this calculation it is a metal.", "All of one atom's couplings add up to: Cr +22.2 meV. In such a sum each counts as positive where it favours this order. The model fades them out between 12 and 24 Å, and each sum is of the faded ones, though the chief couplings are given whole. Couplings that aren't listed change these sums markedly. Pairs that the crystal's symmetry relates have different couplings in this order, which no Heisenberg model on a rigid lattice would give. The couplings are therefore averaged, and then add up to: Cr +123 meV. In the model, parallel spins lie 184 meV per spin above this order, with the structure held.", "Cooled in UppASD, the model ends in a spiral or canted state, 21 meV per spin below this order. That gain is 25.8% of the cooled state's energy. In that state the Cr–Cr pairs at 4.66 Å that are parallel in this order have a mean cosine of −0.60, and the Cr–Cr pairs at 5.69 Å that are opposed in this order have a mean cosine of −0.25. That is for the averaged couplings. With those that were calculated, a small turn lowers this order's energy markedly, so a canted state or another order may lie lower.", "In a classical Monte Carlo (UppASD) the cooled state orders at 377 K, against 639 K in mean field. Since that state isn't the collinear order that was calculated, neither of its temperatures is given as a value. Couplings from small turns may not hold so far from the calculated order, so they suggest only that turning some spins would lower it.", "The response is on a k-mesh of 768 points, with a smearing of 0.1 eV.", "A metal's distant couplings converge slowly. In our test on 142 metals of up to 16 atoms, by the force theorem, a k-mesh 1.5 times as fine, with the couplings faded out by 36 Å, changed the mean-field temperature by a median 1%. It changed those stiffnesses and magnon speeds that we would give as values by a median 3%, and one in ten by over 14%, and it reversed the order's stability against small turns in 9 of the metals."]}, "run_times": {"this_property": ["r²SCAN single point (8 atoms, 144 k-points, spin-polarised, light settings): 21 s on 4 vCPUs (Intel Xeon).", "r²SCAN single point with exchange couplings (8 atoms, 768 k-points, spin-polarised): 8.6 min on 16 vCPUs (Intel Xeon).", "UppASD, classical Heisenberg Monte Carlo temperature scan with the model's ground state (2 spins and 986 couplings per cell, supercells of some thousands of spins): 22 min on 2 vCPUs (AMD EPYC).", "Together these used 3.0 vCPU-hours."]}}